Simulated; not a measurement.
{"formula": "Ge4Se3S", "space_group": "P-1", "property": "self-trapping of a carrier as a small polaron", "of": {"carrier": "electron"}, "method": {"name": "r²SCAN+rVV10 supercell at one k-point, searched from several distortions in PBEsol, with the carrier's self-interaction avoided by taking its energy from an orbital of the distorted, neutral cell and its forces from a run with a twentieth of it", "program": "VASP 6.6.1, with our DFT code for the permittivities", "known_error": "In 34 cases in oxides and halides, of which only three were free holes, it agreed with measurement on whether a carrier traps itself."}, "notes": ["A starting distortion around a single atom was calculated for Ge, and for no other element. A lower state may have been missed, since the starting structures covered three of the four sites of Ge.", "Only a few of the crystal's bonds and sites were distorted, so a trap elsewhere isn't ruled out.", "The remaining notes are on the crystal's structure and ground state.", "The gap in r²SCAN+rVV10 is typically 20 to 30% too narrow, by our tests."], "values": {"trapping_energy_eV": 0.0}, "structure": {"cell": {"a": 5.877, "b": 5.877, "c": 11.481, "alpha": 101.78, "beta": 102.24, "gamma": 100.62}, "sites": [["Ge", "2i", 0.1279, 0.2457, 0.1247], ["Ge", "2i", 0.2415, 0.6162, 0.6207], ["Ge", "2i", 0.244, 0.8698, 0.3799], ["Ge", "2i", 0.3624, 0.255, 0.8678], ["Se", "2i", 0.2074, 0.6968, 0.1511], ["Se", "2i", 0.2975, 0.8065, 0.8499], ["Se", "2i", 0.3034, 0.2988, 0.3547], ["S", "2i", 0.1889, 0.2113, 0.6501]], "relaxed_in": "r²SCAN+rVV10", "starting_structure": "an ordered model of a disordered alloy, made by putting other elements into a structure from the Materials Project or the Crystallography Open Database and relaxing it with the learned potential PET-OMat"}, "ground_state": {"method": "r²SCAN+rVV10", "program": "our DFT code", "energy_above_hull_meV_per_atom": 31, "magnetic_order": "none"}, "notes_on_the_results": {"notes": ["The supercell has 64 atoms, and its images lie 11.8 Å apart. In that cell, at one mean-value k-point, away from Γ, VASP relaxed five starting distortions with PBEsol, in which none bound the electron, and then the likeliest of them with r²SCAN+rVV10. In r²SCAN+rVV10, at that k-point, the undistorted cell's lowest empty orbital is 69% on Ge, 24% on Se and 6% on S, counting only what lies within spheres about the atoms, which would miss much of it if it is s-like.", "No self-trapped electron was found. From the likeliest starting structure it spread too far to count as localised in both functionals, even when the forces that it exerts on the atoms were artificially increased. So the trapping energy is given as 0. A large polaron, wider than the cell, isn't ruled out."]}, "run_times": {"this_property": ["Our DFT code, r²SCAN single point (16 atoms, 32 k-points): 13 s on 4 vCPUs (AMD EPYC).", "Our DFT code, r²SCAN single point (16 atoms, 140 k-points): 18 s on 16 vCPUs (AMD EPYC).", "Our DFT code, r²SCAN single point with band energies, 2 runs (16 atoms, 32 k-points): 13 s (bands at 82 k-points) and 20 s (bands at 133 k-points) on 16 vCPUs (AMD EPYC).", "Our DFT code, r²SCAN single point with band energies (16 atoms, 32 k-points, bands at 15 k-points): 17 s on 4 vCPUs (AMD EPYC).", "Our DFT code, r²SCAN DFPT Γ-point phonons, permittivity and Born charges with their ground state (16 atoms, 84 k-points, 216-point k-mesh for the density and further k-points of its own for the field's response): 7.6 min on 16 vCPUs (AMD EPYC)."]}}